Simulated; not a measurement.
{"property": "cleavage", "host": "TaAl3", "host_structure": "D0₂₂", "plane": "(0 0 1)", "series": ["The cleavage of D0₂₂ TaAl3", "The cleavage of D0₂₂ crystals on (0 0 1)"], "definition": "The work of separation is the energy to part the crystal at a cut, per unit area, and so is the sum of the two new faces' energies. The rigid one moves the two sides apart with no atom relaxed, and the traction is its slope with the opening. The cut is the one with the lowest relaxed work that was found in the plane's own cell, and the lowest work also counts any wider cell that was searched. Griffith's toughness is the stress intensity at which a sharp mode-I crack on this plane releases the lowest work, by anisotropic elasticity in plane strain. It is given as a range over the directions of the crack's front. It leaves out lattice trapping and plastic flow, so a ductile metal's real toughness is far higher. The z axis is the plane's normal, so a slab's upper face is (0 0 1).", "method": "r²SCAN in VASP 6.6.1 (a patched build), on 16 atoms that are 17.0 Å thick, in a cell of 3.83 × 3.83 Å, with about 12.5 Å of vacuum once they're apart. The learned potential PET-MAD ranked 3 cuts of the plane's own cell, and searched the lowest for other forms, in 92 relaxations from shakes and bursts of heat. It searched 2 doubled cells and the 2×2 one likewise, for reconstructions and stepped cuts, in 530 more. r²SCAN then relaxed the starts that are listed, and every value and structure here is DFT's. No atom was added or removed, and a reconstruction of a longer period would be missed. Proposed forms in which a layer peels off were left out, since in a metastable crystal they begin another phase. So were clean faces on which the search's heat or hard shakes had put an atom on another element's site, or sunk one metal below another, which takes diffusion. The slab's middle, with 4 of its atoms, was held as in the crystal. The rest was relaxed on 64 k-points, and the energy is on 162 k-points, with Methfessel–Paxton smearing of 0.2 eV and, where its faces differ, a dipole correction. A relaxation had that only if the slab has a gap and its two vacuum levels differ by over 1 eV. The closed cell has the same points in the plane, and its cut was opened by lengthening its third vector, with fewer points along that as it opens, which can move the curve's tail by up to 3% of the work. All values are from plane waves to 600 eV and the PAW datasets Ta_sv_GW and Al. Stresses were corrected for the basis's Pulay stress. Moments, parallel on each face, were tried on any d elements among the atoms that lose bonds. A magnetic state is given if it's over 4 meV lower, so where moments are just setting in, a traction can be too high by a few per cent of the peak. PBEsol, RPBE and r²SCAN+rVV10 repeated the key energies, and the traction at r²SCAN's peak, as single points on its structures, strained to their own lattices, but for r²SCAN+rVV10, which is on r²SCAN's. The other functionals had the starting moments of r²SCAN's magnetic states, and tried no others. Bader's charges are from critic2. Neighbours are listed out to 3.31 Å, or to 1.22 times the nearest one's distance if that is more, and gaps are those on the k-mesh. There is no spin–orbit coupling, zero-point motion or temperature.", "known_errors": "The main method missed its check against published measurements, most of them taken from abstracts or at second hand: Griffith's toughness was off by 64% (1.3 MPa√m) at the median of 12 measured planes of metallic crystals, and too low in 9, as plastic flow adds to the real one, and the order was right in 60% of the pairs whose measurements differ by over 30%. The plane of lowest toughness was one that is seen to cleave most readily in 36 of 47 crystals. In a sample of planes, a finer k-mesh or a thicker slab moved the work by under 1%, but by 3% where a face reconstructs deeply. Single points in a second code, our DFT code, on the same structures gave most works within 2%, and all within about 4%. With dispersion a slab still attracts its images: twice the vacuum raised such functionals' works by up to 0.013 J/m², which is 3% of a layered crystal's. A harder search of the wider cells was then added wherever a wider form competes, except in metallic elements, but such a plane may have a still lower one. The traction is that of the cut of the lowest rigid work, and on the learned potential another cut's peak is over 10% lower in 4% of planes.", "rigid_work_of_separation_J_per_m2": {"r2SCAN": 4.66, "PBEsol": 4.63, "RPBE": 3.95, "r2SCAN+rVV10": 5.05}, "relaxed_work_of_separation_J_per_m2": {"r2SCAN": 4.45, "PBEsol": 4.41, "RPBE": 3.74, "r2SCAN+rVV10": 4.84}, "agreement_on_the_lowest_work": "The methods span 1.1 J/m², or 25% of their mean size.", "peak_traction_GPa": {"r2SCAN": 31.0, "PBEsol": 29.7, "RPBE": 26.8, "r2SCAN+rVV10": 31.7}, "agreement_on_the_traction": "The methods span 4.9 GPa, or 16% of their mean size.", "opening_at_the_peak_r2SCAN_ang": 0.65, "Griffith_toughness_r2SCAN_MPa_sqrt_m": [1.13, 1.14], "stiffness_along_the_normal_r2SCAN_GPa": 303, "cut": {"bonds_broken_in_the_cell": "4 Ta–Al of 2.86 Å, 4 Al–Al of 2.86 Å", "outermost_atoms": "2 Al on the upper face and 1 Ta + 1 Al on the lower", "gap_between_its_atomic_planes_ang": 2.12, "bonds_broken_per_nm2": 54.5, "rigid_work_per_broken_bond_r2SCAN_eV": 0.53}, "perfect_crystal_r2SCAN": {"space_group": "I4/mmm (139)", "conventional_cell_to_which_the_indices_refer": {"a_ang": 3.833, "c_ang": 8.496}, "atoms": [{"element": "Ta", "neighbours_ang": "4 Al at 2.710, 8 Al at 2.861", "bader_charge_e": -1.48}, {"element": "Al", "neighbours_ang": "4 Ta at 2.710, 8 Al at 2.861", "bader_charge_e": 0.58}, {"element": "Al", "neighbours_ang": "4 Al at 2.710, 4 Al at 2.861, 4 Ta at 2.861", "bader_charge_e": 0.45}]}, "rigid_opening_r2SCAN": {"columns": ["opening_ang", "energy_J_per_m2", "traction_GPa"], "rows": ["0 | 0.0 | 0.01", "0.15 | 0.118 | 14.7", "0.3 | 0.416 | 24.0", "0.45 | 0.819 | 29.0", "0.6 | 1.271 | 30.8", "0.65 | 1.421 | 31.0", "0.8 | 1.882 | 30.1", "1.05 | 2.587 | 25.9", "1.4 | 3.361 | 18.5", "1.9 | 4.045 | 9.46", "2.6 | 4.446 | 3.19", "3.6 | 4.608 | 0.73", "apart | 4.655 | –"]}, "starts_on_the_coarser_mesh_r2SCAN": [{"start": "the rigid cut", "work_J_per_m2": 4.45, "ended": "as the one given"}, {"start": "the rigid cut", "cut": {"bonds_broken_in_the_cell": "4 Al–Al of 2.71 Å, 4 Al–Al of 2.86 Å, 4 Ta–Al of 2.86 Å", "outermost_atoms": "1 Al on both faces", "shape": "it shares one atomic plane's atoms between the sides"}, "work_J_per_m2": 6.0}, {"start": "a shake of the best", "work_J_per_m2": 4.45}], "relaxed_slab_r2SCAN": {"work_function_eV": {"upper_face": 4.26, "lower_face": 4.51}, "outermost_atoms_of_the_upper_face": [{"element": "Al", "depth_ang": 0.0, "moved_outwards_ang": -0.02, "moved_sideways_ang": 0.0, "neighbours_ang": "4 Al at 2.710, 2 Ta at 2.821, 2 Al at 2.846", "bader_charge_e": 0.19}, {"element": "Ta", "depth_ang": 2.07, "moved_outwards_ang": 0.03, "moved_sideways_ang": 0.0, "neighbours_ang": "4 Al at 2.711, 4 Al at 2.821, 4 Al at 2.898", "bader_charge_e": -1.38}, {"element": "Al", "depth_ang": 2.1, "moved_outwards_ang": 0.0, "moved_sideways_ang": 0.0, "neighbours_ang": "4 Ta at 2.711, 4 Al at 2.846, 4 Al at 2.872", "bader_charge_e": 0.63}], "outermost_atoms_of_the_lower_face": [{"element": "Al", "depth_ang": 0.0, "moved_outwards_ang": 0.27, "moved_sideways_ang": 0.0, "neighbours_ang": "4 Ta at 2.730, 4 Al at 3.041", "bader_charge_e": 0.37}, {"element": "Ta", "depth_ang": 0.33, "moved_outwards_ang": -0.06, "moved_sideways_ang": 0.0, "neighbours_ang": "4 Al at 2.730, 4 Al at 2.793", "bader_charge_e": -1.09}, {"element": "Al", "depth_ang": 2.36, "moved_outwards_ang": 0.03, "moved_sideways_ang": 0.0, "neighbours_ang": "4 Al at 2.710, 2 Ta at 2.793, 2 Al at 2.838, 2 Ta at 2.908, 2 Al at 3.041", "bader_charge_e": 0.58}], "structure": {"cell_ang": [[3.833, 0.0, 0.0], [0.0, 3.833, 0.0], [0.0, 0.0, 27.4]], "atoms_ang": ["Ta 1.916 -1.916 6.309", "Al 0.000 0.000 5.980", "Al 0.000 -1.916 8.340", "Al 1.916 0.000 8.340", "Ta 3.833 -3.833 10.528", "Al 1.916 -1.916 10.433", "Al 1.916 -3.833 12.622", "Al 3.833 -1.916 12.622", "Ta 5.749 -5.749 14.746", "Al 3.833 -3.833 14.746", "Al 3.833 -5.749 16.850", "Al 5.749 -3.833 16.850", "Ta 7.666 -7.666 19.024", "Al 5.749 -5.749 18.989", "Al 5.749 -7.666 21.094", "Al 7.666 -5.749 21.094"]}}, "run_times": ["r²SCAN relaxation of the crystal, in VASP (4 atoms): 631 s on 16 vCPUs (AMD EPYC).", "a search of cuts and their faces on the learned potential PET-MAD (16 atoms): 160 s on 16 vCPUs (AMD EPYC).", "r²SCAN relaxation of a slab, in VASP, 2 runs (16 atoms): 383 to 432 s each on 16 vCPUs (AMD EPYC, Intel Xeon).", "r²SCAN trial of moments, in VASP (16 atoms): 361 s on 16 vCPUs (Intel Xeon).", "r²SCAN relaxation of a slab, from a shake, in VASP (16 atoms): 586 s on 16 vCPUs (Intel Xeon).", "r²SCAN single point of a slab, in VASP, 3 runs (16 atoms): 138 to 782 s each on 16 vCPUs (AMD EPYC, Intel Xeon).", "r²SCAN single point of the closed cell, in VASP (16 atoms): 142 s on 16 vCPUs (Intel Xeon).", "r²SCAN single point of a partly opened cut, in VASP, 11 runs (16 atoms): 165 to 317 s each on 16 vCPUs (AMD EPYC, Intel Xeon).", "PBEsol relaxation of the crystal, in VASP (4 atoms): 64 s on 16 vCPUs (AMD EPYC).", "PBEsol single point of the closed cell, in VASP (16 atoms): 105 s on 16 vCPUs (AMD EPYC).", "PBEsol single point of a slab, in VASP, 2 runs (16 atoms): 165 to 176 s each on 16 vCPUs (AMD EPYC).", "PBEsol single point of a partly opened cut, in VASP (16 atoms): 90 s on 16 vCPUs (AMD EPYC).", "RPBE relaxation of the crystal, in VASP (4 atoms): 93 s on 16 vCPUs (AMD EPYC).", "RPBE single point of the closed cell, in VASP (16 atoms): 93 s on 16 vCPUs (Intel Xeon).", "RPBE single point of a slab, in VASP, 2 runs (16 atoms): 120 to 129 s each on 16 vCPUs (AMD EPYC).", "RPBE single point of a partly opened cut, in VASP (16 atoms): 118 s on 16 vCPUs (AMD EPYC).", "r²SCAN+rVV10 single point of the closed cell, in VASP (16 atoms): 118 s on 16 vCPUs (AMD EPYC).", "r²SCAN+rVV10 single point of a slab, in VASP, 2 runs (16 atoms): 309 to 559 s each on 16 vCPUs (Intel Xeon).", "r²SCAN+rVV10 single point of a partly opened cut, in VASP (16 atoms): 287 s on 16 vCPUs (AMD EPYC).", "r²SCAN single point of a slab, in VASP (16 atoms): 314 s on 32 vCPUs (AMD EPYC).", "a search of faces in a wider cell on the learned potential PET-MAD, 3 runs (32 to 64 atoms): 345 to 1,190 s each on 16 vCPUs (AMD EPYC, Intel Xeon).", "r²SCAN phonons and stiffness of the unstrained crystal, in VASP (32 atoms): 1,838 s on 32 vCPUs (Intel Xeon)."]}